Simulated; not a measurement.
{"material": "amorphous Ge₆₈Ti₃₂ oxide", "family": "optical oxide films and glasses", "design": {"base": "Ge", "second": "Ti", "second_percent": 32, "third": null, "third_percent": 0, "fourth": null, "fourth_percent": 0}, "nominal_atomic_percent": {"Ge": 22.67, "O": 66.67, "Ti": 10.67}, "method": "One cell of this glass, which learned potentials quenched from the melt and DFT then relaxed. One cell's values scatter about the glass's. Springs kept the hot anions from pairing. So fast a quench leaves more disorder than a real glass has, and the composition may really crystallise or unmix. VASP then calculated the cells in r²SCAN+rVV10 at one k-point, without spin. A cell counts as relaxed if no force is over 0.15 eV/Å. A learned potential proposes how the ions follow a strain or a field, and directions in which it slides are pinned. That can leave one cell's modulus a fifth too high. The moduli are Voigt's averages, an upper bound. Neighbours are counted within 1.32 times the cation's usual distance to its three nearest anions, and their means are over the cations. The mean bond length averages each kind of bond's median. The formation energy is from the elements' crystals and molecules, whose runs had their own cutoff and k-meshes, with no correction. The electrons' responses are plain r²SCAN's. The spectrum is of independent electrons on a finer mesh, with the empty bands raised by HSE06's shift. Tauc's line is fitted where α is 30,000 to 200,000 per cm, and no gap is given where it ends well below the cells' lowest transitions. The index is at 633 nm, from ε∞ in a finite field, with that spectrum's dispersion.", "check_against_measurements": {"summary": "Against measurements on dense films and bulk glasses of oxides and oxynitrides, this method's mean error, and its root-mean-square error in a change, were: density 1% low and 5% (45 cases); Young's modulus 18% low and 21% (29 cases); index 1% high and 3% (34 cases); dielectric constant κ 3% low and 37% (76 cases); Tauc gap 13% low and 23% (31 cases, and 1 with no value). Over amorphous materials of all sorts, they were 1% high and 2% for 50 bond lengths, and 1% high and 13% for 53 coordination numbers. No formation energy or thermal conductivity was compared.", "properties": {"density": {"bar": "met", "least_change_taken_as_resolved": "12%"}, "Young's modulus": {"bar": "missed, with an error in a change of 21% (23% among films), against a bar of 11% and 64% for predicting no change", "least_change_taken_as_resolved": "26%"}, "refractive index": {"bar": "missed, with an error in a change of 4.1% among films, against a bar of 3.5% and 19% for predicting no change", "least_change_taken_as_resolved": "7%"}, "dielectric constant κ": {"bar": "missed, with an error in a change of 37% (45% among films), against a bar of 15% and 90% for predicting no change", "least_change_taken_as_resolved": "57%"}, "Tauc gap": {"bar": "missed, with an error in a change of 23%, against a bar of 9% and 39% for predicting no change", "least_change_taken_as_resolved": "26%"}, "mean bond length": {"bar": "missed, with an error in a change of 2.7% among films, against a bar of 2% and 22% for predicting no change", "least_change_taken_as_resolved": "4%"}, "mean coordination number": {"bar": "missed, with an error in a change of 13% (15% among films), against a bar of 10% and 69% for predicting no change", "least_change_taken_as_resolved": "17%"}}}, "atoms_in_the_cell": {"Ge": 23, "O": 68, "Ti": 11}, "density_g_per_cm3": 3.663, "youngs_modulus_gpa": 56.958, "mean_coordination": 4.382, "mean_bond_length_angstrom": 1.791, "formation_energy_ev_per_atom": -2.199, "bulk_modulus_gpa": 36.113, "shear_modulus_gpa": 23.02, "failures": [], "structure_from_the_learned_potential": {"cubic_cell_side_angstrom": 11.497, "positions_angstrom": {"Ge": [[6.072, 1.924, 5.353], [11.341, 6.285, 5.939], [10.674, 5.939, 9.005], [2.774, 6.122, 11.413], [5.294, 3.077, 2.557], [4.168, 6.041, 3.622], [4.679, 2.102, 9.362], [4.397, 9.041, 2.852], [8.7, 7.575, 4.64], [5.534, 4.233, 7.34], [5.736, 8.2, 5.387], [0.132, 3.247, 1.313], [11.222, 0.303, 6.588], [6.63, 10.396, 1.114], [10.443, 9.895, 0.446], [2.995, 3.108, 0.421], [8.959, 1.471, 4.451], [9.067, 10.209, 3.089], [9.46, 0.131, 9.252], [9.574, 3.059, 10.258], [7.954, 5.123, 8.541], [6.321, 11.138, 9.678], [8.391, 7.408, 1.469]], "O": [[11.147, 7.181, 10.159], [7.775, 2.312, 5.438], [10.204, 11.033, 7.78], [8.332, 11.332, 4.161], [9.194, 5.93, 0.833], [2.909, 4.762, 0.99], [9.122, 6.438, 8.415], [5.834, 0.432, 6.21], [2.337, 2.804, 5.07], [5.469, 0.985, 10.428], [7.324, 0.466, 1.384], [2.186, 5.646, 9.803], [2.952, 8.745, 9.945], [5.551, 7.894, 9.073], [4.854, 6.691, 5.115], [2.565, 5.426, 3.826], [9.105, 2.195, 2.898], [4.432, 6.556, 11.226], [5.512, 1.785, 3.716], [7.008, 7.545, 0.449], [10.649, 4.72, 10.326], [5.177, 4.693, 3.19], [4.919, 9.169, 6.562], [7.753, 0.162, 8.827], [0.191, 4.786, 5.186], [3.156, 0.446, 5.729], [1.497, 7.25, 0.335], [1.367, 2.499, 0.309], [0.553, 8.86, 8.545], [0.305, 5.835, 7.665], [8.968, 3.72, 8.689], [0.239, 5.019, 1.275], [9.656, 6.492, 5.592], [0.911, 1.396, 7.246], [8.06, 2.477, 10.944], [6.696, 9.987, 10.92], [5.904, 3.093, 8.622], [5.054, 3.24, 5.985], [0.779, 7.703, 5.709], [7.034, 5.069, 7.062], [7.418, 7.932, 5.765], [10.11, 2.793, 0.586], [3.624, 3.101, 10.301], [9.486, 10.501, 10.62], [0.662, 10.441, 5.891], [8.108, 6.895, 3.129], [2.762, 7.459, 7.579], [7.868, 9.4, 1.997], [10.027, 8.205, 0.971], [4.976, 10.043, 1.532], [10.338, 1.6, 9.59], [2.319, 3.826, 7.527], [1.267, 0.387, 3.415], [2.989, 9.608, 3.651], [3.81, 1.344, 8.008], [3.981, 2.362, 1.637], [5.048, 10.507, 8.662], [2.827, 10.009, 7.49], [10.227, 10.825, 1.921], [10.408, 1.287, 5.396], [4.167, 7.339, 2.426], [4.388, 5.396, 7.912], [6.922, 5.49, 9.9], [5.792, 9.124, 3.91], [6.755, 3.235, 1.638], [0.529, 3.02, 2.96], [9.691, 8.934, 4.106], [0.573, 9.837, 11.351]], "Ti": [[4.353, 11.147, 6.924], [6.021, 6.923, 10.526], [2.017, 10.954, 4.494], [2.593, 5.537, 8.065], [1.421, 8.881, 7.036], [4.036, 8.68, 8.42], [8.115, 2.134, 1.264], [2.459, 2.156, 6.759], [10.882, 6.252, 0.353], [1.21, 8.51, 10.305], [1.448, 4.022, 4.157]]}}, "structure_relaxed_by_dft": {"cubic_cell_side_angstrom": 11.419, "positions_angstrom": {"Ge": [[6.039, 1.907, 5.335], [11.276, 6.211, 5.914], [10.604, 5.913, 8.977], [2.767, 6.052, 11.399], [5.229, 3.004, 2.533], [4.088, 5.961, 3.602], [4.662, 2.099, 9.295], [4.36, 8.931, 2.787], [8.632, 7.535, 4.649], [5.472, 4.234, 7.269], [5.678, 8.124, 5.35], [0.08, 3.158, 1.319], [11.151, 0.324, 6.501], [6.582, 10.333, 1.098], [10.408, 9.879, 0.485], [2.948, 3.021, 0.423], [8.885, 1.542, 4.401], [8.994, 10.184, 3.112], [9.419, 0.132, 9.165], [9.515, 3.057, 10.138], [7.918, 5.11, 8.406], [6.302, 11.067, 9.606], [8.346, 7.39, 1.48]], "O": [[11.096, 7.14, 10.139], [7.726, 2.373, 5.439], [10.136, 10.948, 7.678], [8.227, 11.321, 4.152], [9.166, 5.896, 0.876], [2.931, 4.675, 1.036], [9.072, 6.452, 8.357], [5.838, 0.408, 6.194], [2.362, 2.776, 4.967], [5.439, 0.98, 10.374], [7.267, 0.488, 1.353], [2.144, 5.594, 9.789], [2.968, 8.691, 9.937], [5.556, 7.849, 8.989], [4.775, 6.622, 5.098], [2.452, 5.43, 3.816], [8.994, 2.275, 2.849], [4.417, 6.476, 11.124], [5.527, 1.716, 3.684], [6.965, 7.498, 0.444], [10.58, 4.677, 10.275], [5.079, 4.578, 3.258], [4.84, 9.108, 6.502], [7.713, 0.175, 8.731], [0.163, 4.665, 5.223], [3.161, 0.433, 5.653], [1.504, 7.204, 0.406], [1.319, 2.419, 0.304], [0.55, 8.829, 8.532], [0.328, 5.803, 7.646], [8.97, 3.727, 8.536], [0.269, 4.932, 1.284], [9.59, 6.417, 5.564], [0.926, 1.413, 7.162], [7.967, 2.508, 10.796], [6.685, 9.901, 10.83], [5.885, 3.085, 8.541], [4.959, 3.194, 5.951], [0.782, 7.638, 5.666], [6.973, 5.068, 6.936], [7.353, 7.89, 5.784], [9.998, 2.737, 0.551], [3.567, 3.075, 10.216], [9.454, 10.459, 10.562], [0.669, 10.379, 5.816], [8.045, 6.857, 3.138], [2.733, 7.423, 7.567], [7.822, 9.352, 1.995], [9.987, 8.185, 1.001], [4.914, 9.974, 1.487], [10.304, 1.603, 9.482], [2.341, 3.818, 7.447], [1.318, 0.387, 3.307], [2.964, 9.47, 3.631], [3.793, 1.329, 7.939], [3.922, 2.243, 1.634], [5.011, 10.428, 8.616], [2.79, 9.968, 7.475], [10.173, 10.809, 1.96], [10.374, 1.309, 5.286], [4.121, 7.226, 2.361], [4.365, 5.403, 7.91], [6.906, 5.433, 9.799], [5.757, 9.025, 3.852], [6.63, 3.245, 1.538], [0.443, 2.928, 2.974], [9.622, 8.909, 4.134], [0.631, 9.814, 11.335]], "Ti": [[4.325, 11.068, 6.866], [6.008, 6.855, 10.438], [2.02, 10.865, 4.419], [2.56, 5.514, 8.048], [1.401, 8.833, 7.009], [4.03, 8.633, 8.398], [8.023, 2.167, 1.201], [2.478, 2.159, 6.67], [10.853, 6.219, 0.414], [1.228, 8.473, 10.287], [1.392, 3.972, 4.113]]}}, "run_times": ["melt and quench on the learned potential PET-MAD-S 1.6 (with VASP's single points, to correct its pressure), 6 runs (99 to 102 atoms): 8,026 to 13,205 s each on 4 vCPUs (AMD EPYC, Intel Xeon).", "r²SCAN+rVV10 relaxation in VASP, 6 runs (99 to 102 atoms): 770 to 2,484 s each on 16 vCPUs (AMD EPYC, Intel Xeon).", "r²SCAN response to a field in VASP, 4 runs (99 to 102 atoms): 3,404 to 4,542 s each on 16 vCPUs (AMD EPYC, Intel Xeon).", "r²SCAN response to a field in VASP (again, by damped steps, as the Born charges had missed their sum rule), 2 runs (102 atoms): 3,865 to 5,118 s each on 16 vCPUs (AMD EPYC).", "r²SCAN+rVV10 force constants in VASP, 4 runs (99 to 102 atoms): 1,829 to 2,893 s each on 16 vCPUs (AMD EPYC).", "r²SCAN+rVV10 elastic constants in VASP, 6 runs (99 to 102 atoms): 1,971 to 3,104 s each on 16 vCPUs (AMD EPYC, Intel Xeon).", "HSE06 levels in VASP, 4 runs (99 to 102 atoms): 300 to 477 s each on 16 vCPUs (AMD EPYC, Intel Xeon).", "r²SCAN optical spectrum in VASP, 4 runs (99 to 102 atoms): 784 to 1,303 s each on 16 vCPUs (AMD EPYC, Intel Xeon)."]}